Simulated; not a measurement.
{"formula": "Li4Pt3Si", "space_group": "R32", "property": "optical response and colour of a metal", "method": {"name": "r²SCAN", "program": "dft", "known_error": "In our tests on 21 metals, its reflectance near 633 nm missed the measured one by 4 percentage points in the median, but by 19 to 28 in copper, TiN and AuAl₂, and in an earlier test by 38 in VN."}, "notes": ["The spectrum is that of independent particles, without local fields or spin–orbit coupling. The free electrons' damping isn't calculated, but taken as 0.1 eV. The transitions between bands are smeared by 0.1 eV, and their lifetimes, which would smooth peaks and dips, are left out.", "A reflectance is a flat surface's at normal incidence, and the colour is that of its mirror reflection in daylight. They and ε are means over polarisations. The film is free-standing and has that mean ε, and the sunlight is AM1.5G. The sphere is far smaller than the wavelength, and a value for a range is a mean over photon energy.", "The lowest plasmon is taken as the first energy at which ε₁ rises through zero with an ε₂ under 2, or under 5 if that zero is sharp. The strongest peak of energy loss can lie far higher. Over 8 eV ε₁ often grazes zero, so the plasmon can be many eV wide, and another zero could have counted. Its energy hasn't been tested against measurement."], "values": {"unscreened_plasma_energy_of_free_electrons_eV": 3.09, "polarisation_of_plasmon_and_onset": "none, as they are those of the mean ε", "lowest_plasmon_eV": 13.49, "interband_onset_eV": null, "reflectance_percent": {"450 nm": 48, "550 nm": 50, "633 nm": 50, "650 nm": 50}, "permittivity_at_633_nm": {"ε1": 0.44, "ε2": 16}, "interband_ε2": {"0.5 eV": 49, "0.75 eV": 37, "1 eV": 32, "1.25 eV": 22, "1.5 eV": 21, "2 eV": 15, "3 eV": 12, "5 eV": 5.4}, "colour_CIELAB": {"L*": 76, "a*": -1, "b*": 1, "C*": 2}, "sunlight_absorbed_by_an_opaque_piece_percent": 46, "daylight_through_a_10_nm_film_percent": 29, "width_of_hyperbolic_range_eV": 0.0, "absorption_of_a_small_sphere_in_water_um2_per_um3": {"400 to 700 nm": 18, "700 to 1350 nm": 6.5}, "mean_interband_ε2_from_800_to_2500_nm": 31}, "structure": {"cell": {"a": 6.939, "c": 16.32}, "sites": [["Li", "6c", 0, 0, 0.2257], ["Li", "18f", 0.022, 0.2613, 0.9186], ["Pt", "9d", 0.6081, 0, 0], ["Pt", "9e", 0.7387, 0, 0.5], ["Si", "6c", 0, 0, 0.3979]], "relaxed_in": "r²SCAN", "starting_structure": "a calculated one from the Materials Project"}, "ground_state": {"method": "r²SCAN", "program": "dft", "energy_above_hull_meV_per_atom": 0, "magnetic_order": "none"}, "notes_on_the_results": {"notes": ["The mean ε₁ first rises through zero at 1.35 eV, but with an ε₂ of 20 that is too damped to count as a plasmon. The lowest zero that is sharp, or has little loss, is the plasmon at 13.49 eV.", "The mean ε₂ of the transitions between bands is already over 1 at 0.3 eV, the lowest energy that is looked at, so no onset is given. A clear window, in which it stays under 1 just above the plasmon, is looked for only where the plasmon lies under 5 eV.", "At 633 nm, by axis, ε is −2.7 + 17i across c and 6.7 + 13i along c. Depending on the polarisation, it reflects 54% across c and 41% along c, a contrast of 13 points.", "The absorption of a small sphere of it in water has no strong, clear peak between 0.5 and 5 eV, but rises to 87 μm² per μm³ by 5 eV. The sphere's plasmon needs ε₁ near −3.5 and a small ε₂.", "From 5.74 eV to 7.52 eV, ε₁ is negative for one polarisation and positive for another, and that is the widest of several such stretches. But to count as hyperbolic it has to be larger in size than ε₂ in both, and no such range is 0.05 eV wide. Within that stretch it comes nearest at 6.84 eV, where ε is 0.45 + 3.2i across c and −0.54 + 3.1i along c."]}, "run_times": {"this_property": ["r²SCAN single point with independent-particle optics (16 atoms, 7×7×7 k-mesh, 100 empty bands): 22 min on 4 vCPUs (AMD EPYC)."]}}